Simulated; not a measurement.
{"formula": "RbNi(CN)2Cl", "space_group": "I4/mmm", "property": "orbital make-up of the electronic states", "method": {"name": "r²SCAN, with Löwdin's projections of the states", "program": "our DFT code", "known_error": "In our tests on 61 crystals, our DFT code and VASP agreed within 0.05 eV on a centre and 1 point on a share nine times in ten, but another choice of orbitals often changes a share by 10 to 60% of itself, and typically moves a centre by 0.1 eV, or by 0.3 for an early metal's d and 0.7 for a metal's p."}, "notes": ["Our DFT code projects the states on free atoms' orbitals, made orthogonal by Löwdin's method, and our own script averages over energy, so counts and shares are approximate.", "A shell's centre is the mean energy of the middle 80% of its filled states, over all its element's atoms, and its marks are the means around their 10% and 90% points. Its count includes its share of the bonds, so a formally empty shell has one too.", "What a shell has below the lowest energy that is counted, as in the 2s bands of N, O and F, is left out, so its count can be short.", "Energies are from the valence-band top, and states are counted down to −12 eV, or −17 for Rb 4p. A shell may have gaps between its marks, so its centre is a mean and needn't be a level. Weight in a distant band can pull a mark far out, and the centre too.", "The shares of the highest filled and the lowest empty state are means over any states that are degenerate with them. Those within 0.3 eV can differ, since a flatter band nearby can outweigh that state.", "The rest of the states lies in shells that aren't named, such as most elements' outer s, or in no orbital, as between the atoms. Most metals' empty p shells aren't projected on, so their neighbours' counts and shares take in part of that weight.", "These states are calculated without spin–orbit coupling, which would split Rb 4p.", "The remaining notes are on the crystal's structure and ground state.", "r²SCAN can choose the wrong magnetic order, or give one to a crystal that really has none."], "caution": "The crystal's structure or ground state is in some doubt; see the notes after the results.", "values": {"filled_shells": {"Rb 4p": {"electrons_per_atom": 6.0, "centre_eV": -10.51, "lower_mark_eV": -10.6, "upper_mark_eV": -10.5}, "Ni 3d": {"electrons_per_atom": 8.4, "centre_eV": -2.13, "lower_mark_eV": -5.5, "upper_mark_eV": -0.7}, "C 2p": {"electrons_per_atom": 2.5, "centre_eV": -4.66, "lower_mark_eV": -7.5, "upper_mark_eV": -2.7}, "N 2p": {"electrons_per_atom": 3.7, "centre_eV": -4.64, "lower_mark_eV": -7.6, "upper_mark_eV": -2.2}, "Cl 3p": {"electrons_per_atom": 5.7, "centre_eV": -2.07, "lower_mark_eV": -3.5, "upper_mark_eV": -1.3}}, "shares_within_0.3_eV_of_the_valence_band_top_percent": {"Ni 3d": 65, "Cl 3p": 23, "C 2p": 2, "N 2p": 2, "the rest": 8}, "shares_within_0.3_eV_of_the_conduction_band_bottom_percent": {"Ni 3d": 70, "Cl 3p": 13, "N 2p": 6, "C 2p": 4, "the rest": 7}, "shares_of_the_highest_filled_state_percent": {"Ni 3d": 60, "Cl 3p": 29, "N 2p": 2, "C 2p": 2, "the rest": 7}, "shares_of_the_lowest_empty_state_percent": {"Ni 3d": 66, "Cl 3p": 11, "N 2p": 8, "C 2p": 7, "the rest": 8}}, "structure": {"cell": {"a": 7.054, "c": 10.958}, "sites": [["Rb", "4d", 0, 0.5, 0.25], ["Ni", "2a", 0, 0, 0], ["Ni", "2b", 0, 0, 0.5], ["C", "8h", 0.1827, 0.1827, 0], ["N", "8h", 0.2991, 0.2991, 0], ["Cl", "4e", 0, 0, 0.2745]], "relaxed_in": "r²SCAN", "starting_structure": "a calculated one from the Materials Project"}, "ground_state": {"method": "r²SCAN", "program": "our DFT code", "energy_above_hull_meV_per_atom": 178, "magnetic_order": "antiferromagnetic"}, "notes_on_the_results": {"notes": ["The highest energy at which Rb 4p holds most of the states is −10.44 eV, and the next band begins 0.80 eV above that.", "The remaining notes are on the crystal's structure and ground state.", "Without a U, the gap in r²SCAN of a compound with moments on an open d shell can be several times too narrow."]}, "run_times": {"this_property": ["Our DFT code, r²SCAN single point with density of states (28 atoms, 5×5×5 k-mesh, 10×10×10 k-mesh for the density of states, spin-polarised): 2.7 min on 16 vCPUs (AMD EPYC)."]}}